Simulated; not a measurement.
{"formula": "Rh2AgZn3", "space_group": "Cmmm", "property": "electric field gradients and quadrupole couplings", "method": {"name": "r²SCAN", "program": "dft", "known_error": "In our tests on 74 crystals, 83 quadrupole couplings of various elements lay typically 10% from the measured ones, and within 25% four times in five, though small ones can be far off."}, "notes": ["The gradients are for atoms at rest. Vzz is the tensor's principal value of largest size. A coupling is the size of eQVzz/h, for the isotope's tabulated quadrupole moment Q (Stone, IAEA, INDC(NDS)-0833, 2021). A site's number counts its element's sites in the structure's order."], "caution": "Some of these results are doubtful; see the notes after them.", "values": {"sites": {"Rh": {"Vzz_1e21_V_per_m2": -0.38, "asymmetry": 0.1}, "Ag": {"Vzz_1e21_V_per_m2": 9.55, "asymmetry": 0.21}, "Zn1": {"Vzz_1e21_V_per_m2": 5.26, "asymmetry": 0.36, "Vzz_axis": "along a", "isotope": "67Zn", "quadrupole_coupling_size_MHz": 15.5, "highest_NQR_line_MHz": 4.54}, "Zn2": {"Vzz_1e21_V_per_m2": 2.09, "asymmetry": 0.66, "Vzz_axis": "along b", "isotope": "67Zn", "quadrupole_coupling_size_MHz": 6.16, "highest_NQR_line_MHz": 1.72}}}, "structure": {"cell": {"a": 4.226, "b": 12.736, "c": 3.096}, "sites": [["Rh", "4i", 0, 0.3398, 0], ["Ag", "2a", 0, 0, 0], ["Zn", "2c", 0.5, 0, 0.5], ["Zn", "4j", 0, 0.1771, 0.5]], "relaxed_in": "r²SCAN", "starting_structure": "a calculated one from the Alexandria database"}, "ground_state": {"method": "r²SCAN", "program": "dft", "energy_above_hull_meV_per_atom": 0, "magnetic_order": "none"}, "notes_on_the_results": {"notes": ["At Rh and Ag, a coarser mesh of k-points may change the gradient by up to a quarter, or by 0.04 × 10²¹ V/m² where it is small."]}, "run_times": {"this_property": ["r²SCAN single point with electric field gradients (6 atoms, 4,800 k-points): 20 s on 16 vCPUs (AMD EPYC).", "r²SCAN single point with electric field gradients (6 atoms, 2,100 k-points): 34 s on 4 vCPUs (AMD EPYC).", "Together these used 7.6 vCPU-minutes."]}}